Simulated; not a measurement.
{"formula": "C14H13N3OS", "space_group": "P-1", "property": "spin–orbit splittings at the band edges", "method": {"name": "r²SCAN with spin–orbit coupling", "program": "dft", "known_error": "In our tests on 11 semiconductors with no atom heavier than tellurium, r²SCAN's split-off energies were typically 5% under the measured ones (in Carrier and Wei, arXiv:cond-mat/0403409), while its gaps are usually too narrow, and its spin splittings have had only one test against measurement (Sakano et al., arXiv:1205.3005)."}, "notes": ["The bands, and so the gap, were made self-consistent with spin–orbit coupling, with no atom moved.", "The crystal has an inversion, which with time reversal keeps every level twofold, so no band's spins are split.", "Coordinates of k are in the reciprocal axes of the conventional cell.", "The remaining notes are on the crystal's structure and ground state.", "In a crystal of molecules, the gap in r²SCAN+rVV10 was typically 35 to 45% narrower than by G₀W₀ in our tests."], "values": {"r²SCAN_gap_without_the_coupling_eV": 2.61, "r²SCAN_gap_with_the_coupling_eV": 2.61, "valence_top_at": "near k = (0.33, −0.5, 0.33)", "conduction_bottom_at": "Γ", "valence_spin_splitting_meV": 0, "valence_spin_splitting_coefficient_α_eV_Å": 0, "conduction_spin_splitting_meV": 0, "conduction_spin_splitting_coefficient_α_eV_Å": 0}, "structure": {"cell": {"a": 8.356, "b": 8.587, "c": 8.692, "alpha": 94.42, "beta": 92.86, "gamma": 93.15}, "sites": [["C", "2i", 0.0259, 0.2019, 0.1524], ["C", "2i", 0.0283, 0.4999, 0.3022], ["C", "2i", 0.0748, 0.5397, 0.8267], ["C", "2i", 0.0771, 0.6895, 0.9025], ["C", "2i", 0.1278, 0.2415, 0.2819], ["C", "2i", 0.13, 0.3908, 0.3569], ["C", "2i", 0.1627, 0.0509, 0.6312], ["C", "2i", 0.1752, 0.7367, 0.0471], ["C", "2i", 0.2246, 0.0981, 0.7792], ["C", "2i", 0.3606, 0.0296, 0.834], ["C", "2i", 0.3608, 0.8799, 0.5904], ["C", "2i", 0.3943, 0.6519, 0.2174], ["C", "2i", 0.4294, 0.9175, 0.7393], ["C", "2i", 0.4364, 0.7624, 0.4834], ["H", "2i", 0.0249, 0.0857, 0.0947], ["H", "2i", 0.0308, 0.6168, 0.3593], ["H", "2i", 0.0542, 0.099, 0.5856], ["H", "2i", 0.1502, 0.4523, 0.8697], ["H", "2i", 0.1653, 0.1836, 0.8504], ["H", "2i", 0.2034, 0.1539, 0.3249], ["H", "2i", 0.2108, 0.4222, 0.4576], ["H", "2i", 0.2657, 0.8237, 0.3127], ["H", "2i", 0.3454, 0.5757, -0.0073], ["H", "2i", 0.4116, 0.0648, 0.9493], ["H", "2i", 0.4335, 0.6479, 0.5315], ["H", "2i", 0.4361, 0.2039, 0.5254], ["H", "2i", 0.465, 0.14, 0.2223], ["O", "2i", 0.1389, 0.846, 0.1362], ["N", "2i", 0.2298, 0.9451, 0.5373], ["N", "2i", 0.3054, 0.65, 0.0784], ["N", "2i", 0.3556, 0.7504, 0.3323], ["S", "2i", 0.4574, 0.4715, 0.7659]], "relaxed_in": "r²SCAN+rVV10", "starting_structure": "a measured one from the Crystallography Open Database"}, "ground_state": {"method": "r²SCAN+rVV10", "program": "dft", "energy_above_hull_meV_per_atom": 191, "magnetic_order": "none"}, "notes_on_the_results": {"notes": ["Without the coupling, neither edge is a threefold level that lies clear of the other bands, so no split-off energy is given.", "The remaining notes are on the crystal's structure and ground state.", "Its volume ends 7% smaller than in the measured structure from which it began. The calculation leaves out thermal and zero-point expansion."]}, "run_times": {"this_property": ["r²SCAN single point, 2 runs (64 atoms): 17 s (16 k-points) and 22 s (80 k-points) on 16 vCPUs.", "r²SCAN single point with band energies, 3 runs (64 atoms, 16 k-points): from 17 s (bands at 15 k-points) to 75 s (bands at 95 k-points) on 16 vCPUs (Intel Xeon), summing to 2.0 min.", "r²SCAN+SOC single point with band energies (64 atoms, 16 k-points, with a search for the band edges over many further k-points): 19 s on 16 vCPUs (AMD EPYC).", "Together these used 47 vCPU-minutes."]}}